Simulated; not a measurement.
{"formula": "FrNaFe2Cl8", "space_group": "C2/m", "property": "altermagnetism and spin splitting", "method": {"name": "r²SCAN+U+rVV10 (U = 2.5 eV on Fe)", "program": "dft", "known_error": "Its classing of a given order agreed with a second analysis for all 137 antiferromagnets in our tests, so it is as sure as the calculated order and structure."}, "notes": ["These values belong to the calculated collinear order, which may well not be the real one, and another order would have others.", "In the calculated order, spins are opposed in all of the Fe–Fe pairs at 4.80 Å and in none at 5.63 Å. The real crystal's pattern can be another.", "The values leave out spin–orbit coupling.", "The remaining notes are on the crystal's structure and ground state.", "Nearly all the compounds of Fr from which the hull is built are copies of like elements' compounds, so a missing competing phase is likelier than usual.", "In our tests on five chlorides and bromides, the gap in r²SCAN with a U was up to 1.5 eV too narrow.", "r²SCAN+U+rVV10 can choose the wrong magnetic order, or give one to a crystal that really has none."], "structure": {"cell": {"a": 10.355, "b": 7.359, "c": 9.832, "beta": 104.1}, "sites": [["Fr", "2a", 0, 0, 0], ["Na", "2c", 0, 0, 0.5], ["Fe", "4i", 0.4143, 0, 0.7056], ["Cl", "4i", 0.2638, 0, 0.5052], ["Cl", "4i", 0.3322, 0, 0.8928], ["Cl", "8j", 0.045, 0.2587, 0.7142]], "relaxed_in": "r²SCAN+U+rVV10 (U = 2.5 eV on Fe)", "starting_structure": "a guess, made by putting other elements into another crystal's structure, with its cell estimated from like compounds, by learned potentials and a fit to DFT's volumes"}, "values": {"is_altermagnet": false, "largest_spin_moment_within_a_sphere_μB": 3.9}, "ground_state": {"method": "r²SCAN+U+rVV10", "program": "dft", "energy_above_hull_meV_per_atom": 27, "magnetic_order": "antiferromagnetic"}, "notes_on_the_results": {"notes": ["It isn't an altermagnet, since a translation takes one spin's atoms to the other's, which makes the two spins' bands the same at every k-point. None of the orders that were searched is one."]}}